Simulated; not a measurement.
{"formula": "C3H5NO3", "space_group": "P2_1/c", "property": "Bader charges", "method": {"name": "r²SCAN+rVV10, with Bader's analysis of the density", "program": "our DFT code", "known_error": "In our tests on over 100 crystals, our DFT code's and VASP's mean charges of an element differed by 0.01 e in the median, and by about 0.3 e at most, in perchlorates, where our DFT code's match a calculation with all the electrons."}, "notes": ["Sites are numbered by element in the order of the structure's list, and are given only where an element's atoms differ by 0.05 e or more.", "A Bader charge is not an oxidation state: in a salt it's usually smaller, and in an alloy it also counts how the atoms share the space.", "Our own script averages the atoms' charges, and gives any maximum of the density on a bond between two like atoms of a non-metal or metalloid to those atoms.", "The remaining notes are on the crystal's structure and ground state.", "In a crystal of molecules, the gap in r²SCAN+rVV10 was typically 35 to 45% narrower than by G₀W₀ in our tests."], "structure": {"cell": {"a": 7.383, "b": 9.012, "c": 6.835, "beta": 116.94}, "sites": [["C", "4e", 0.0566, 0.1336, 0.1822], ["C", "4e", 0.161, 0.6644, 0.3728], ["C", "4e", 0.4128, 0.5831, 0.2647], ["H", "4e", 0.1546, 0.0322, 0.6957], ["H", "4e", 0.1753, 0.7215, 0.8284], ["H", "4e", 0.25, 0.6563, 0.5515], ["H", "4e", 0.2816, 0.213, 0.1401], ["H", "4e", 0.4582, 0.4984, 0.1804], ["O", "4e", 0.1352, 0.2406, 0.1138], ["O", "4e", 0.1468, 0.0211, 0.2739], ["O", "4e", 0.4804, 0.1939, 0.1463], ["N", "4e", 0.2358, 0.561, 0.2651]], "relaxed_in": "r²SCAN+rVV10", "starting_structure": "a measured one from the Crystallography Open Database"}, "values": {"mean_charges_e": {"C": 1.19, "H": 0.3, "O": -1.25, "N": -1.32}, "charges_of_unlike_sites_e": {"C1": 1.71, "C2": 0.35, "C3": 1.51, "H1": 0.49, "H2": 0.13, "H3": 0.09, "H4": 0.66, "H5": 0.12}, "mean_basin_volumes_Å3": {"C": 6.1, "H": 4.1, "O": 16.6, "N": 13.0}}, "ground_state": {"method": "r²SCAN+rVV10", "program": "our DFT code", "energy_above_hull_meV_per_atom": 153, "magnetic_order": "none"}, "notes_on_the_results": {"notes": ["The remaining notes are on the crystal's structure and ground state.", "Its volume ends 7% smaller than in the measured structure from which it began. The calculation leaves out thermal and zero-point expansion."]}, "run_times": {"this_property": ["Our DFT code, r²SCAN+rVV10 single point with Bader charges (48 atoms, 90 k-points): 18 s on 16 vCPUs (AMD EPYC)."]}}